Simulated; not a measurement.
{"formula": "NiCo3O8", "space_group": "C2/m", "property": "refractive index and optical absorption", "method": {"name": "r²SCAN+U by independent particles, moved to HSE06's gap, without excitons, local fields, phonons or spin–orbit coupling", "program": "dft", "known_error": "In our test on pyrite, in which so large a shift was set by d levels, this method put the edge of absorption over 1 eV too high."}, "notes": ["In a magnet one shift for all transitions is crude, and those within an ion's own shell, which colour many such crystals, are missing.", "The onsets share the error of HSE06's gap. In our tests on 44 magnetic insulators of 3d metals, HSE06 missed the measured gap, mostly an edge of absorption, by 0.7 eV on average, and was usually too wide.", "The remaining notes are on the crystal's structure and ground state.", "In our tests on oxides, the gap in r²SCAN with a U missed measured ones by 0.5 eV on average, and was about as often too wide as too narrow.", "r²SCAN+U can choose the wrong magnetic order, or give one to a crystal that really has none.", "With a U, an order of the d orbitals can distort a crystal far more than it really does."], "caution": "Some of these results are doubtful; see the notes after them.", "values": {"refractive_index_at_long_wavelengths": 2.82, "electronic_permittivity": 7.95, "refractive_index_at_589_nm": 3.16, "refractive_index_at_589_nm_by_polarisation": {"at 50° from a": 3.14, "along b": 3.15, "at 16° from c": 3.19}, "birefringence_at_long_wavelengths": 0.064, "birefringence_at_589_nm": 0.051, "abbe_number": null, "onset_of_direct_absorption_at_1_per_μm_eV": 2.66, "onset_above_band_gap_eV": 0.15, "onset_of_direct_absorption_at_10_per_μm_eV": 2.9, "direct_absorption_at_589_nm_per_μm": 0, "efficiency_of_an_ideal_solar_cell_0.5_μm_thick_by_direct_absorption_percent": 9.4}, "structure": {"cell": {"a": 9.715, "b": 5.495, "c": 5.506, "beta": 123.87}, "sites": [["Ni", "2a", 0, 0, 0], ["Co", "2c", 0, 0, 0.5], ["Co", "4e", 0.25, 0.25, 0], ["O", "4i", 0.2307, 0, 0.2088], ["O", "4i", 0.2339, 0, 0.7593], ["O", "8j", 0.0155, 0.2269, 0.7641]], "relaxed_in": "r²SCAN+U (U = 2.4 eV on Ni and 2.3 eV on Co)", "starting_structure": "a calculated one from the Materials Project"}, "ground_state": {"method": "r²SCAN+U", "program": "dft", "energy_above_hull_meV_per_atom": 213, "magnetic_order": "antiferromagnetic"}, "notes_on_the_results": {"notes": ["The shift to HSE06's gap, of 1.10 eV, is probably set by d or f levels. It would then be false for the other transitions, and this spectrum far from the real one.", "Every transition is moved up by 1.10 eV, which makes the least direct gap 2.56 eV, as in HSE06. The band gap in HSE06 is 2.51 eV, and without phonons nothing is absorbed between the two.", "The transition across r²SCAN+U's least direct gap is weak: its Kane energy 2|p|²/m is 0.08 eV, as a mean over polarisations. The first transition at that point whose mean Kane energy is 1 eV or more lies 0.89 eV higher.", "The polarisations' onsets lie close together: their spread, from where one reaches 1 per μm to where all do, is 0.08 eV.", "Up to 10 eV, the mean ε₂, smoothed by 0.1 eV, has peaks of 15 at 3.9 eV and 3.2 at 8.5 eV.", "The mean index rises by 0.4017 from 656 to 486 nm, for an Abbe number of 5.4, which doesn't count, since the crystal absorbs at or near those wavelengths.", "Sunlight (AM1.5G) offers 6.1 mA/cm² above the band gap of 2.51 eV, of which a film 500 nm thick on a mirror, with no reflection at its front, absorbs 4.6. With only the radiative loss of a perfect absorber with that gap, a film's efficiency would be 9.4%.", "If this gap lies between the filled and the empty d levels of Ni, HSE06 may overstate it, since in pyrite it sets such levels over 1 eV farther apart than GW does (Zhang and Jiang, 2021, Front. Chem. 9, 747972). The onsets would then be too high, and the index too low.", "The remaining notes are on the crystal's structure and ground state.", "The crystal's relaxation began in space group R-3m with 12 atoms in the primitive cell, and didn't keep that symmetry.", "Another structure of this formula, one from the Materials Project in space group R-3m, lies 37 meV per atom below the crystal."]}, "run_times": {"this_property": ["HSE06 single point with band energies (24 atoms, 30 k-points, bands at 7 k-points, spin-polarised): 3.7 min on 16 vCPUs (Intel Xeon).", "r²SCAN+U single point with independent-particle optics (24 atoms, 200 k-points, 217 bands, k·p interpolation between the k-points, spin-polarised): 3.7 min on 16 vCPUs (Intel Xeon).", "r²SCAN+U single point with independent-particle optics (24 atoms, 200 k-points, 1 k-point for the optics, 70 empty bands, spin-polarised): 3.7 min on 16 vCPUs (AMD EPYC).", "Together these used 2.9 vCPU-hours."]}}